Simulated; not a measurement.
{"formula": "CuAu8Sn2", "space_group": "Immm", "property": "optical response and colour of a metal", "method": {"name": "r²SCAN", "program": "dft", "known_error": "In our tests on 21 metals, its reflectance near 633 nm missed the measured one by 4 percentage points in the median, but by 19 to 28 in copper, TiN and AuAl₂, and in an earlier test by 38 in VN."}, "notes": ["The spectrum is that of independent particles, without local fields or spin–orbit coupling. The free electrons' damping isn't calculated, but taken as 0.1 eV. The transitions between bands are smeared by 0.1 eV, and their lifetimes, which would smooth peaks and dips, are left out.", "A reflectance is a flat surface's at normal incidence, and the colour is that of its mirror reflection in daylight. They and ε are means over polarisations. The film is free-standing and has that mean ε, and the sunlight is AM1.5G. The sphere is far smaller than the wavelength, and a value for a range is a mean over photon energy.", "r²SCAN puts the filled d bands of Au too high, so any transitions from them begin too low, in a true metal by some tenths of an eV.", "The lowest plasmon is taken as the first energy at which ε₁ rises through zero with an ε₂ under 2, or under 5 if that zero is sharp."], "structure": {"cell": {"a": 4.253, "b": 7.639, "c": 12.829}, "sites": [["Cu", "2a", 0, 0, 0], ["Au", "4h", 0, 0.2875, 0.5], ["Au", "4j", 0.5, 0, 0.1915], ["Au", "8l", 0, 0.2421, 0.1473], ["Sn", "4i", 0, 0, 0.3538]], "relaxed_in": "r²SCAN", "starting_structure": "a calculated one from the Alexandria database"}, "values": {"unscreened_plasma_energy_of_free_electrons_eV": 6.05, "least_unscreened_plasma_energy_over_polarisations_eV": 4.95, "polarisation_of_plasmon_and_onset": "along a", "lowest_plasmon_eV": null, "interband_onset_eV": null, "reflectance_percent": {"450 nm": 65, "550 nm": 70, "633 nm": 73, "650 nm": 74}, "permittivity_at_633_nm": {"ε1": -16, "ε2": 16}, "interband_ε2": {"0.5 eV": 97, "0.75 eV": 68, "1 eV": 56, "1.25 eV": 38, "1.5 eV": 26, "2 eV": 15, "3 eV": 8.0, "5 eV": 5.1}, "plasmonic_quality_−ε1/ε2_at_633_nm": 0.99, "colour_CIELAB": {"L*": 87, "a*": 0, "b*": 5, "C*": 5}, "sunlight_absorbed_by_an_opaque_piece_percent": 25, "daylight_through_a_10_nm_film_percent": 26, "width_of_hyperbolic_range_eV": 0.0, "absorption_of_a_small_sphere_in_water_um2_per_um3": {"400 to 700 nm": 18, "700 to 1350 nm": 2.5}, "mean_interband_ε2_from_800_to_2500_nm": 54}, "ground_state": {"method": "r²SCAN", "program": "dft", "energy_above_hull_meV_per_atom": 41, "magnetic_order": "none"}, "notes_on_the_results": {"notes": ["The free electrons' plasma energy is 6.05 eV (6.9 along a, 6.1 along b and 5.0 along c). The plasmon is given for light polarised along a, where the crystal conducts best. That polarisation's ε₁ first rises through zero at 9.31 eV, but with an ε₂ of 2.6 that is too damped to count as a plasmon. With such a loss a zero counts only if its width is under a fifth of its energy, and this one's width is more than that energy. That polarisation has no plasmon up to 22 eV.", "For light polarised along a, the ε₂ of the transitions between bands is already over 1 at 0.3 eV, the lowest energy that is looked at, so no onset is given.", "At 633 nm, depending on the polarisation, it reflects 72% along a, 75% along b and 72% along c, a contrast of 3 points.", "The absorption of a small sphere of it in water has no strong, clear peak between 0.5 and 5 eV, but rises to 91 μm² per μm³ by 5 eV. The sphere's plasmon needs ε₁ near −3.5 and a small ε₂."]}, "run_times": {"this_property": ["r²SCAN single point with independent-particle optics (11 atoms, 300 k-points, 150-point k-mesh for the optics, 163 bands, k·p interpolation between the k-points): 1.9 min on 4 vCPUs (AMD EPYC)."]}}